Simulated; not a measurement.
{"subject": "Diffusion of Ru along the coincidence interface of Ir(111) with N-terminated TiN(111)", "series": ["Solutes and the host's own atoms diffusing along the coincidence interface of Ir(111) with N-terminated TiN(111), in which the moving element changes", "Diffusion of Ru along interfaces of Ir (fcc), in which the liner or cap changes"], "method": "Plane-wave PAW r²SCAN, at a cutoff of 570 eV, with no spin–orbit coupling, zero-point energy, tunnelling or entropy. The periodic cell has 184 sites and one defect, 10.9 Å from its images. Its size is fixed, as are the atoms at its second interface, 12.8 Å away through the Ir and 9.0 Å on the other side. The perfect crystal's cell has 108 sites, and meshes that are about as dense. A learned potential proposed the defect's forms and the hops between them, some of several atoms at once, from 4.5 Å into the Ir, where heights are negative, to 1.0 Å beyond the interface. The guest wasn't tried on the sites of the TiN or inside that, where it may lie lower. An optimiser of ours then relaxed on r²SCAN's forces the forms that might be lowest, and the forms and saddles of the lowest routes, aiming at 0.03 eV/Å, on 4 k-points and with a Gaussian smearing of 0.25 eV. Those runs had no spin. It passed by those of the host's hops that the potential, corrected by the case's DFT results, put about 0.3 eV or more under their route's top. Hops in which atoms pass from site to site in a ring round the cell were left out. Each relaxed hop was traced from end to end, in steps that move no atom by more than about 1 Å, so a short one may have no points but its ends and its top. No frequencies were calculated. Each energy is a single point on 25 k-points, with a search for lower electronic states, extrapolated from a smearing of 0.15 eV. There the program solves a few k-points and interpolates to the rest, and the search's trials take a coarser mesh. The other methods are such single points on r²SCAN's deciding structures, on 25 k-points, scaled to their own volume of Ir: PBEsol (480 eV, lengths × 0.9959) and RPBE (480 eV, lengths × 1.011). Lengths, charges and moments are r²SCAN's. A route is a chain of hops that carries Ru on without end, at least partly along the named direction, and its migration barrier is its highest point over that defect's lowest form. A guest and its vacancy or extra atom travel together, within about half the cell's width, so routes on which they part are left out. Each activation energy counts from the lowest state in its own cell, so where the interface binds the mover it can have a higher one than the crystal and still carry more. An activation energy adds the cost of forming that defect from the lowest state of Ru in the same cell, with the host's atoms taken from or given to the perfect crystal.", "known_errors": "In random cases without a gap, a second search, twice as hard and on another potential, changed the easiest direction's value by 0.03 eV on average (2% of the mean value), and by over 0.1 eV in 4 of 32, and the other direction's by 0.02 eV on average (1% of the mean value), and by over 0.1 eV in 3 of 32. In tests, mostly of metals' grain boundaries, a new search in a cell of about twice the area changed the easiest direction's value by 0.15 eV on average (8% of the mean value), and by over 0.1 eV in 7 of 12, and the other direction's by 0.13 eV on average (6% of the mean value), and by over 0.1 eV in 3 of 11. One ordered boundary or interface at 0 K isn't a real one, which is more disordered and has many routes.", "lab_check": "This sort missed its lab check, of activation energies along wires' interfaces. Differences between liners or caps were off by 0.39 eV, or 128% of their measured size. Real liners and caps are often amorphous, and ours are crystals.", "clean_interface": {"method": "r²SCAN", "surface_cells_of_wire_and_partner": [16, 13], "angle_between_their_shortest_lattice_vectors_deg": 13.9, "wire_strain_percent": 0, "partner_principal_strains_percent": [0.8, 0.8], "wire_thickness_A": 12.8, "partner_thickness_A": 8.9, "wire_atoms_in_a_full_layer": 16, "wire_atoms_added_at_the_interface": -3, "wires_outer_layers": [{"atoms": 13, "spacing_from_the_partners_first_layer_A": 1.87}], "pairs_across_the_interface": {"Ir-N": {"shortest_A": 1.98, "within_2.54_A": {"pairs_per_nm2": 12.7, "mean_A": 2.0}}, "Ir-Ti": {"shortest_A": 2.95, "within_3.61_A": {"pairs_per_nm2": 29.3, "mean_A": 3.27}}}, "work_of_separation_J_m2": 2.52, "parted_face": "The faces keep the interface's own arrangement or number of atoms, so they aren't both perfect.", "work_of_adhesion_against_a_perfect_face_J_m2": 1.86, "work_of_parting_one_layer_within_the_wire_J_m2": 4.74, "found_by": "learned potentials' searches over translations and the number of the wire's atoms, with the lowest forms relaxed in r²SCAN. The orientation and termination were chosen, and the interface was kept sharp."}, "doubts": ["Some of these results are doubtful; see the notes after them."], "in_the_perfect_crystal": [{"defect": "Ru on a site", "searched": {"PET-MAD": {"starts": 5, "forms": 1}, "r²SCAN": {"forms": 1}}, "forms": [{"form": "A", "Ru": {"neighbours_A": {"Ir": [2.71, 2.71, 2.71, 2.71, 2.71, 2.71, 2.71, 2.71, 2.71, 2.71, 2.71, 2.71]}, "next_atom_beyond_those_A": 3.84, "Voronoi_volume_A3": 14.0, "from_the_nearest_Ir_site_A": 0.0, "Bader_charge_e": 0.38}, "over_the_lowest_form_eV": {"r²SCAN": 0.0}}], "lowest_form_over_the_lowest_state_of_Ru_here_eV": {"r²SCAN": 0.0, "PBEsol": 0.0, "RPBE": 0.0}}, {"defect": "Ru in place of Ir, with one Ir vacancy", "searched": {"PET-MAD": {"starts": 20, "forms": 5, "paths": 9}, "r²SCAN": {"forms": 5, "paths": 2}}, "forms": [{"form": "A", "Ru": {"neighbours_A": {"Ir": [2.7, 2.7, 2.7, 2.7, 2.71, 2.71, 2.72, 2.72, 2.72, 2.72, 2.73, 2.73]}, "next_atom_beyond_those_A": 3.83, "Voronoi_volume_A3": 14.1, "from_the_nearest_Ir_site_A": 0.02, "Bader_charge_e": 0.4}, "emptiest_Ir_site_before_it_was_emptied": {"neighbours_A": {"Ir": [2.72, 2.72, 2.72, 2.72, 2.72, 2.72, 2.72, 2.72, 2.72, 2.72, 2.72, 2.72]}, "next_atom_beyond_those_A": 3.84, "Voronoi_volume_A3": 14.2}, "nearest_atom_to_that_site_now_A": 2.68, "Ru_to_that_A": 5.42, "over_the_lowest_form_eV": {"r²SCAN": 0.0}}, {"form": "B", "Ru": {"neighbours_A": {"Ir": [2.71, 2.71, 2.71, 2.71, 2.71, 2.71, 2.71, 2.71, 2.71, 2.71, 2.73, 2.73]}, "next_atom_beyond_those_A": 3.84, "Voronoi_volume_A3": 14.1, "from_the_nearest_Ir_site_A": 0.0, "Bader_charge_e": 0.38}, "emptiest_Ir_site_before_it_was_emptied": {"neighbours_A": {"Ir": [2.72, 2.72, 2.72, 2.72, 2.72, 2.72, 2.72, 2.72, 2.72, 2.72, 2.72, 2.72]}, "next_atom_beyond_those_A": 3.84, "Voronoi_volume_A3": 14.2}, "nearest_atom_to_that_site_now_A": 2.68, "Ru_to_that_A": 6.08, "over_the_lowest_form_eV": {"r²SCAN": 0.03}}, {"form": "C", "Ru": {"neighbours_A": {"Ir": [2.67, 2.68, 2.68, 2.68, 2.69, 2.69, 2.7, 2.72, 2.72, 2.72, 2.72]}, "next_atom_beyond_those_A": 3.8, "Voronoi_volume_A3": 14.9, "from_the_nearest_Ir_site_A": 0.02, "Bader_charge_e": 0.39}, "emptiest_Ir_site_before_it_was_emptied": {"neighbours_A": {"Ir": [2.72, 2.72, 2.72, 2.72, 2.72, 2.72, 2.72, 2.72, 2.72, 2.72, 2.72, 2.72]}, "next_atom_beyond_those_A": 3.84, "Voronoi_volume_A3": 14.2}, "nearest_atom_to_that_site_now_A": 2.67, "Ru_to_that_A": 2.7, "over_the_lowest_form_eV": {"r²SCAN": 0.14}}], "lowest_form_over_the_lowest_state_of_Ru_here_eV": {"r²SCAN": 1.66, "PBEsol": 1.9, "RPBE": 1.57}, "main_hops": [{"hop": 1, "between_forms": ["C", "C"], "atoms_that_move_A": [["Ru", 2.68]], "Ru_at_the_top": {"neighbours_A": {"Ir": [2.47, 2.47, 2.47, 2.47, 2.92, 2.92, 2.93, 2.93]}, "next_atom_beyond_those_A": 3.58, "Voronoi_volume_A3": 17.6, "Bader_charge_e": 0.53, "moment_muB": 1.6}, "top_over_its_two_ends_eV": {"r²SCAN": [2.61, 2.61]}, "top_over_the_lowest_form_eV": {"r²SCAN": 2.76}}], "lowest_route_in_any_direction": {"hops_in_a_repeat": 4, "repeat_A": 2.72, "highest_hop": 1, "migration_barrier_eV": {"r²SCAN": 2.76, "PBEsol": 3.0, "RPBE": 2.68}}}, {"defect": "Ru as an interstitial, or on a site beside an interstitial Ir atom", "not_calculated": "The learned potential put this defect's forms, and any routes that it found, over 1 eV above another's."}], "at_the_interface": [{"defect": "Ru on a site", "searched": {"PET-MAD": {"starts": 45, "forms": 29}, "r²SCAN": {"forms": 16}}, "forms": [{"form": "A", "Ru": {"height_A": -0.93, "neighbours_A": {"N": [1.97]}, "next_atom_beyond_those_A": 2.55, "Voronoi_volume_A3": 15.6, "from_the_nearest_Ir_site_A": 0.02, "Bader_charge_e": 0.58}, "over_the_lowest_form_eV": {"r²SCAN": 0.0}}, {"form": "B", "Ru": {"height_A": -0.95, "neighbours_A": {"N": [1.99]}, "next_atom_beyond_those_A": 2.63, "Voronoi_volume_A3": 13.4, "from_the_nearest_Ir_site_A": 0.01, "Bader_charge_e": 0.57}, "over_the_lowest_form_eV": {"r²SCAN": 0.01}}, {"form": "C", "Ru": {"height_A": -0.95, "neighbours_A": {"N": [2.0]}, "next_atom_beyond_those_A": 2.62, "Voronoi_volume_A3": 13.4, "from_the_nearest_Ir_site_A": 0.01, "Bader_charge_e": 0.56}, "over_the_lowest_form_eV": {"r²SCAN": 0.04}}], "lowest_form_over_the_lowest_state_of_Ru_here_eV": {"r²SCAN": 0.06, "RPBE": 0.0}}, {"defect": "Ru in place of Ir, with one Ir vacancy", "searched": {"PET-MAD": {"starts": 292, "forms": 346, "paths": 529}, "r²SCAN": {"forms": 22, "paths": 12, "further_tops_looked_at": 2}}, "forms": [{"form": "A", "Ru": {"height_A": -0.93, "neighbours_A": {"N": [1.97]}, "next_atom_beyond_those_A": 2.55, "Voronoi_volume_A3": 15.7, "from_the_nearest_Ir_site_A": 0.09, "Bader_charge_e": 0.58}, "emptiest_Ir_site_before_it_was_emptied": {"height_A": -0.94, "neighbours_A": {"N": [2.04]}, "next_atom_beyond_those_A": 2.52, "Voronoi_volume_A3": 15.8}, "nearest_atom_to_that_site_now_A": 2.21, "Ru_to_that_A": 2.78, "over_the_lowest_form_eV": {"r²SCAN": 0.0}}, {"form": "B", "Ru": {"height_A": -0.94, "neighbours_A": {"N": [1.97]}, "next_atom_beyond_those_A": 2.56, "Voronoi_volume_A3": 15.8, "from_the_nearest_Ir_site_A": 0.05, "Bader_charge_e": 0.58}, "emptiest_Ir_site_before_it_was_emptied": {"height_A": -0.94, "neighbours_A": {"N": [2.04]}, "next_atom_beyond_those_A": 2.52, "Voronoi_volume_A3": 15.8}, "nearest_atom_to_that_site_now_A": 2.21, "Ru_to_that_A": 2.79, "over_the_lowest_form_eV": {"r²SCAN": 0.02}}, {"form": "C", "Ru": {"height_A": -0.92, "neighbours_A": {"N": [2.0]}, "next_atom_beyond_those_A": 2.58, "Voronoi_volume_A3": 15.0, "from_the_nearest_Ir_site_A": 0.05, "Bader_charge_e": 0.56}, "emptiest_Ir_site_before_it_was_emptied": {"height_A": -0.94, "neighbours_A": {"N": [2.04]}, "next_atom_beyond_those_A": 2.52, "Voronoi_volume_A3": 15.8}, "nearest_atom_to_that_site_now_A": 2.21, "Ru_to_that_A": 3.33, "over_the_lowest_form_eV": {"r²SCAN": 0.1}}, {"form": "D", "Ru": {"height_A": -0.9, "neighbours_A": {"N": [2.02]}, "next_atom_beyond_those_A": 2.59, "Voronoi_volume_A3": 14.7, "from_the_nearest_Ir_site_A": 0.13, "Bader_charge_e": 0.57}, "emptiest_Ir_site_before_it_was_emptied": {"height_A": -0.94, "neighbours_A": {"N": [1.99]}, "next_atom_beyond_those_A": 2.66, "Voronoi_volume_A3": 13.6}, "nearest_atom_to_that_site_now_A": 1.99, "Ru_to_that_A": 2.69, "over_the_lowest_form_eV": {"r²SCAN": 0.86}}, {"form": "E", "Ru": {"height_A": -0.96, "neighbours_A": {"N": [1.99]}, "next_atom_beyond_those_A": 2.6, "Voronoi_volume_A3": 14.3, "from_the_nearest_Ir_site_A": 0.03, "Bader_charge_e": 0.56}, "emptiest_Ir_site_before_it_was_emptied": {"height_A": -0.94, "neighbours_A": {"N": [1.99]}, "next_atom_beyond_those_A": 2.66, "Voronoi_volume_A3": 13.6}, "nearest_atom_to_that_site_now_A": 2.0, "Ru_to_that_A": 2.78, "over_the_lowest_form_eV": {"r²SCAN": 0.89}}, {"form": "F", "Ru": {"height_A": -0.96, "neighbours_A": {"N": [2.01]}, "next_atom_beyond_those_A": 2.53, "Voronoi_volume_A3": 14.8, "from_the_nearest_Ir_site_A": 0.05, "Bader_charge_e": 0.55}, "emptiest_Ir_site_before_it_was_emptied": {"height_A": -0.94, "neighbours_A": {"N": [1.99]}, "next_atom_beyond_those_A": 2.61, "Voronoi_volume_A3": 14.5}, "nearest_atom_to_that_site_now_A": 2.02, "Ru_to_that_A": 2.8, "over_the_lowest_form_eV": {"r²SCAN": 0.92}}, {"form": "G", "Ru": {"height_A": -0.42, "neighbours_A": {"N": [1.96, 1.98]}, "next_atom_beyond_those_A": 2.54, "Voronoi_volume_A3": 14.7, "from_the_nearest_Ir_site_A": 1.33, "Bader_charge_e": 0.8}, "emptiest_Ir_site_before_it_was_emptied": {"height_A": -0.94, "neighbours_A": {"N": [1.99]}, "next_atom_beyond_those_A": 2.65, "Voronoi_volume_A3": 13.6}, "nearest_atom_to_that_site_now_A": 1.64, "Ru_to_that_A": 1.64, "over_the_lowest_form_eV": {"r²SCAN": 1.9}}], "lowest_form_over_the_lowest_state_of_Ru_here_eV": {"r²SCAN": 0.76, "RPBE": 0.45}, "main_hops": [{"hop": 1, "between_forms": ["G", "E"], "atoms_that_move_A": [["Ru", 1.65]], "Ru_at_the_top": {"height_A": -0.66, "neighbours_A": {"N": [1.94]}, "next_atom_beyond_those_A": 2.47, "Voronoi_volume_A3": 15.2, "Bader_charge_e": 0.74, "moment_muB": 1.08}, "top_over_its_two_ends_eV": {"r²SCAN": [0.42, 1.42]}, "top_over_the_lowest_form_eV": {"r²SCAN": 2.32}}, {"hop": 2, "between_forms": ["one that isn't listed", "one that isn't listed"], "atoms_that_move_A": [["Ir", 2.92]], "Ir_at_the_top": {"height_A": -1.62, "neighbours_A": {"Ir": [2.43, 2.43, 2.54, 2.61], "Ru": [2.55]}, "next_atom_beyond_those_A": 2.98, "Voronoi_volume_A3": 17.5, "Bader_charge_e": 0.06}, "top_over_the_lowest_form_eV": {"r²SCAN": 2.37}}, {"hop": 3, "between_forms": ["F", "D"], "atoms_that_move_A": [["Ir", 2.76]], "Ir_at_the_top": {"height_A": -0.89, "neighbours_A": {"N": [2.0]}, "next_atom_beyond_those_A": 2.48, "Voronoi_volume_A3": 15.8, "Bader_charge_e": 0.29}, "top_over_its_two_ends_eV": {"r²SCAN": [1.55, 1.61]}, "top_over_the_lowest_form_eV": {"r²SCAN": 2.47}}], "lowest_route_along_[-101]": {"hops_in_a_repeat": 23, "repeat_A": {"[-101]": 5.44, "[1-21]": 9.42}, "highest_hop": 3, "migration_barrier_eV": {"r²SCAN": 2.47, "PBEsol": 2.36, "RPBE": 2.45}}, "lowest_route_along_[1-21]": {"hops_in_a_repeat": 23, "repeat_A": {"[-101]": 5.44, "[1-21]": 9.42}, "highest_hop": 3, "migration_barrier_eV": {"r²SCAN": 2.47, "PBEsol": 2.36, "RPBE": 2.45}}}, {"defect": "Ru as an interstitial, or on a site beside an interstitial Ir atom", "searched": {"PET-MAD": {"starts": 328, "forms": 162, "paths": 596}, "r²SCAN": {"forms": 69, "paths": 25, "further_tops_looked_at": 38}}, "forms": [{"form": "A", "Ru": {"height_A": -0.82, "neighbours_A": {"N": [2.16, 2.27]}, "next_atom_beyond_those_A": 2.58, "Voronoi_volume_A3": 13.6, "from_the_nearest_Ir_site_A": 2.36, "Bader_charge_e": 0.56}, "over_the_lowest_form_eV": {"r²SCAN": 0.0}}, {"form": "B", "Ru": {"height_A": -0.91, "neighbours_A": {"N": [2.17, 2.51], "Ir": [2.58, 2.62, 2.63, 2.63, 2.69, 2.69, 2.79]}, "next_atom_beyond_those_A": 2.96, "Voronoi_volume_A3": 13.8, "from_the_nearest_Ir_site_A": 0.3, "Bader_charge_e": 0.52}, "Ir_atom_farthest_off_a_site": {"height_A": -0.89, "neighbours_A": {"N": [2.16, 2.39], "Ru": [2.58], "Ir": [2.58, 2.65, 2.66, 2.68, 2.78, 2.83]}, "next_atom_beyond_those_A": 2.91, "Voronoi_volume_A3": 14.1, "from_the_nearest_Ir_site_A": 2.29}, "Ru_to_that_A": 2.58, "host_atoms_well_off_their_sites": 1, "over_the_lowest_form_eV": {"r²SCAN": 0.01}}, {"form": "C", "Ru": {"height_A": -0.78, "neighbours_A": {"N": [2.1, 2.24]}, "next_atom_beyond_those_A": 2.58, "Voronoi_volume_A3": 13.4, "from_the_nearest_Ir_site_A": 0.39, "Bader_charge_e": 0.59}, "Ir_atom_farthest_off_a_site": {"height_A": -0.96, "neighbours_A": {"N": [2.15, 2.66], "Ru": [2.58], "Ir": [2.59, 2.67, 2.68, 2.7, 2.71, 2.71, 2.78]}, "next_atom_beyond_those_A": 2.98, "Voronoi_volume_A3": 13.9, "from_the_nearest_Ir_site_A": 2.21}, "Ru_to_that_A": 2.58, "host_atoms_well_off_their_sites": 1, "over_the_lowest_form_eV": {"r²SCAN": 0.01}}, {"form": "D", "Ru": {"height_A": -0.84, "neighbours_A": {"N": [2.2, 2.33]}, "next_atom_beyond_those_A": 2.58, "Voronoi_volume_A3": 13.7, "from_the_nearest_Ir_site_A": 2.35, "Bader_charge_e": 0.54}, "host_atoms_well_off_their_sites": 1, "over_the_lowest_form_eV": {"r²SCAN": 0.03}}, {"form": "E", "Ru": {"height_A": -0.92, "neighbours_A": {"N": [2.05]}, "next_atom_beyond_those_A": 2.6, "Voronoi_volume_A3": 13.7, "from_the_nearest_Ir_site_A": 0.1, "Bader_charge_e": 0.55}, "Ir_atom_farthest_off_a_site": {"height_A": -0.96, "neighbours_A": {"N": [2.27, 2.55, 2.95], "Ir": [2.57, 2.63, 2.63, 2.66, 2.68, 2.79, 2.95], "Ru": [2.63]}, "next_atom_beyond_those_A": 3.07, "Voronoi_volume_A3": 14.0, "from_the_nearest_Ir_site_A": 2.39}, "Ru_to_that_A": 2.63, "host_atoms_well_off_their_sites": 1, "over_the_lowest_form_eV": {"r²SCAN": 0.23}}, {"form": "F", "Ru": {"height_A": -0.93, "neighbours_A": {"N": [2.41, 2.46, 2.58], "Ir": [2.55, 2.56, 2.57, 2.65, 2.65, 2.68, 2.88, 2.91], "Ti": [2.89]}, "next_atom_beyond_those_A": 3.8, "Voronoi_volume_A3": 13.6, "from_the_nearest_Ir_site_A": 2.39, "Bader_charge_e": 0.52}, "host_atoms_well_off_their_sites": 1, "over_the_lowest_form_eV": {"r²SCAN": 0.53}}, {"form": "G", "Ru": {"height_A": -0.91, "neighbours_A": {"N": [2.04]}, "next_atom_beyond_those_A": 2.56, "Voronoi_volume_A3": 13.7, "from_the_nearest_Ir_site_A": 0.15, "Bader_charge_e": 0.52}, "Ir_atom_farthest_off_a_site": {"height_A": -1.01, "neighbours_A": {"Ru": [2.56], "Ir": [2.58, 2.58, 2.61, 2.65, 2.65, 2.83, 2.84, 2.89], "N": [2.58, 2.6, 2.61], "Ti": [2.95]}, "next_atom_beyond_those_A": 3.76, "Voronoi_volume_A3": 13.3, "from_the_nearest_Ir_site_A": 2.42}, "Ru_to_that_A": 2.56, "host_atoms_well_off_their_sites": 2, "over_the_lowest_form_eV": {"r²SCAN": 0.59}}, {"form": "H", "Ru": {"height_A": -0.81, "neighbours_A": {"N": [2.01]}, "next_atom_beyond_those_A": 2.58, "Voronoi_volume_A3": 14.4, "from_the_nearest_Ir_site_A": 1.92, "Bader_charge_e": 0.61, "moment_muB": 0.53}, "Ir_atom_farthest_off_a_site": {"height_A": -0.98, "neighbours_A": {"N": [2.23, 2.63], "Ir": [2.53, 2.6, 2.6, 2.64, 2.67, 2.68, 2.81]}, "next_atom_beyond_those_A": 3.0, "Voronoi_volume_A3": 14.1, "from_the_nearest_Ir_site_A": 2.33}, "Ru_to_that_A": 4.77, "host_atoms_well_off_their_sites": 1, "over_the_lowest_form_eV": {"r²SCAN": 1.07}}], "lowest_form_over_the_lowest_state_of_Ru_here_eV": {"r²SCAN": 0.0, "PBEsol": 0.0, "RPBE": 0.08}, "main_hops": [{"hop": 1, "between_forms": ["one that isn't listed", "one that isn't listed"], "atoms_that_move_A": [["Ru", 2.96], ["Ir", 2.45]], "Ru_at_the_top": {"height_A": -0.57, "neighbours_A": {"N": [2.09, 2.09]}, "next_atom_beyond_those_A": 2.4, "Voronoi_volume_A3": 14.8, "Bader_charge_e": 0.65}, "top_over_the_lowest_form_eV": {"r²SCAN": 2.16}}, {"hop": 2, "between_forms": ["one that isn't listed", "one that isn't listed"], "atoms_that_move_A": [["Ir", 3.06]], "Ir_at_the_top": {"height_A": -0.59, "neighbours_A": {"N": [2.08, 2.11]}, "next_atom_beyond_those_A": 2.39, "Voronoi_volume_A3": 15.1, "Bader_charge_e": 0.36}, "top_over_the_lowest_form_eV": {"r²SCAN": 2.17}}, {"hop": 3, "between_forms": ["E", "F"], "atoms_that_move_A": [["Ru", 2.88]], "Ru_at_the_top": {"height_A": -0.56, "neighbours_A": {"N": [1.99, 2.17]}, "next_atom_beyond_those_A": 2.41, "Voronoi_volume_A3": 15.1, "Bader_charge_e": 0.72, "moment_muB": 1.06}, "top_over_its_two_ends_eV": {"r²SCAN": [1.99, 1.69]}, "top_over_the_lowest_form_eV": {"r²SCAN": 2.22}}, {"hop": 4, "between_forms": ["D", "G"], "atoms_that_move_A": [["Ru", 2.95], ["Ir", 2.47]], "Ru_at_the_top": {"height_A": -0.57, "neighbours_A": {"N": [2.08, 2.09]}, "next_atom_beyond_those_A": 2.41, "Voronoi_volume_A3": 14.5, "Bader_charge_e": 0.65}, "top_over_its_two_ends_eV": {"r²SCAN": [2.22, 1.66]}, "top_over_the_lowest_form_eV": {"r²SCAN": 2.25}}, {"hop": 5, "between_forms": ["one that isn't listed", "one that isn't listed"], "atoms_that_move_A": [["Ir", 2.85]], "Ir_at_the_top": {"height_A": -1.02, "neighbours_A": {"N": [2.05]}, "next_atom_beyond_those_A": 2.49, "Voronoi_volume_A3": 16.1, "Bader_charge_e": 0.2, "moment_muB": 0.09}, "top_over_the_lowest_form_eV": {"r²SCAN": 2.29}}, {"hop": 6, "between_forms": ["F", "H"], "atoms_that_move_A": [["Ir", 2.78]], "Ir_at_the_top": {"height_A": -0.99, "neighbours_A": {"N": [2.0]}, "next_atom_beyond_those_A": 2.46, "Voronoi_volume_A3": 16.1, "Bader_charge_e": 0.2}, "top_over_its_two_ends_eV": {"r²SCAN": [1.8, 1.26]}, "top_over_the_lowest_form_eV": {"r²SCAN": 2.32}}], "lowest_route_along_[-101]": {"hops_in_a_repeat": 19, "repeat_A": {"[-101]": 10.88, "[1-21]": 0.0}, "highest_hop": 3, "migration_barrier_eV": {"r²SCAN": 2.22, "PBEsol": 2.45, "RPBE": 2.07}}, "lowest_route_along_[1-21]": {"hops_in_a_repeat": 16, "repeat_A": {"[-101]": 5.44, "[1-21]": 9.42}, "highest_hop": 6, "migration_barrier_eV": {"r²SCAN": 2.32, "PBEsol": 2.45, "RPBE": 2.11}}}], "result": {"in the perfect crystal": {"carried_in_r²SCAN_by": "Ru in place of Ir, with one Ir vacancy", "activation_energy_eV": {"r²SCAN": 4.42, "PBEsol": 4.9, "RPBE": 4.26}}, "along [-101]": {"carried_in_r²SCAN_by": "Ru as an interstitial, or on a site beside an interstitial Ir atom", "activation_energy_eV": {"r²SCAN": 2.22, "PBEsol": 2.45, "RPBE": 2.16}}, "along [1-21]": {"carried_in_r²SCAN_by": "Ru as an interstitial, or on a site beside an interstitial Ir atom", "activation_energy_eV": {"r²SCAN": 2.32, "PBEsol": 2.45, "RPBE": 2.19}}, "segregation_energy_eV_negative_if_bound": {"r²SCAN": -0.08, "RPBE": -0.02}, "easiest_top_over_the_lowest_state_in_the_perfect_crystal_eV": {"r²SCAN": 2.14, "RPBE": 2.14}, "easiest_direction_less_the_perfect_crystal_eV": {"r²SCAN": -2.2, "PBEsol": -2.45, "RPBE": -2.1}, "with_the_segregation_energy_counted": {"about": "That difference plus the segregation energy is the change in the activation energy of the flux of Ru, while it's dilute and in equilibrium with the perfect crystal. A strongly bound one soon fills its sites, and then gains less.", "easiest_direction_less_the_perfect_crystal_eV": {"r²SCAN": -2.28, "PBEsol": -2.94, "RPBE": -2.12}, "agreement": "The methods agree on the sign. In r²SCAN, PBEsol and RPBE that flux has a lower activation energy along the interface. They span 0.82 eV, or 28% of the largest."}, "log10_rates": {"about": "The common logarithm of (kT/h) exp(−E/kT), per second, with that activation energy as E. The prefactor is assumed, and entropies and correlation are left out, so it may be off by a few powers of ten.", "at_100_C": {"easiest direction": {"r²SCAN": -17.1, "PBEsol": -20.2, "RPBE": -16.3, "spread": 3.9}, "perfect crystal": {"r²SCAN": -46.8, "PBEsol": -53.3, "RPBE": -44.6, "spread": 8.7}}, "at_400_C": {"easiest direction": {"r²SCAN": -3.5, "PBEsol": -5.2, "RPBE": -3.0, "spread": 2.2}, "perfect crystal": {"r²SCAN": -19.9, "PBEsol": -23.5, "RPBE": -18.7, "spread": 4.8}}}}, "structures": {"of": "Ru as an interstitial, or on a site beside an interstitial Ir atom, at the interface, relaxed in r²SCAN", "cell_A": [[10.8748, 0.0, 0.0], [-5.4374, 9.4178, 0.0], [0.0246, 1.0838, 21.7513]], "interface_at_z_A": 10.88, "symbols": "Ti Ti Ti Ti Ti Ti Ti Ti Ti Ti Ti Ti Ti N N N N N N N N N N N N N Ir Ir Ir Ir Ir Ir Ir Ir Ir Ir Ir Ir Ir Ir Ir Ir N N N N N N N N N N N N N Ti Ti Ti Ti Ti Ti Ti Ti Ti Ti Ti Ti Ti N N N N N N N N N N N N N Ti Ti Ti Ti Ti Ti Ti Ti Ti Ti Ti Ti Ti N N N N N N N N N N N N N Ir Ir Ir Ir Ir Ir Ir Ir Ir Ir Ir Ir Ir Ir Ir Ir Ir Ir Ir Ir Ir Ir Ir Ir Ir Ir Ir Ir Ir Ir Ir Ir Ir Ir Ir Ir Ir Ir Ir Ir Ir Ir Ir Ir Ir Ir Ir Ir Ir Ir Ir Ir Ir Ir Ir Ir Ir Ir Ir Ir Ir Ir Ir Ir Ir Ir Ir Ir Ir Ir Ir Ir Ir Ir Ir Ir Ir Ru", "lowest_form_A": [[-1.74, 6.81, 17.89], [-3.87, 8.96, 17.81], [6.26, 5.95, 17.87], [-0.41, 1.74, 17.83], [4.16, 8.18, 17.8], [3.39, 5.27, 17.8], [8.43, 3.88, 17.87], [7.55, 0.94, 17.8], [1.25, 7.51, 17.8], [0.48, 4.67, 17.81], [5.47, 3.04, 17.79], [-0.9, 9.64, 17.83], [2.5, 2.42, 17.76], [-3.46, 7.29, 18.78], [5.38, 9.48, 18.75], [4.62, 6.47, 18.8], [8.8, 2.2, 18.81], [2.51, 8.69, 18.97], [1.76, 5.81, 18.75], [6.7, 4.22, 18.77], [5.82, 1.37, 18.75], [-0.46, 7.97, 18.8], [-1.16, 5.14, 18.77], [3.79, 3.55, 18.68], [-2.59, 10.16, 18.69], [0.88, 2.96, 18.69], [5.29, 10.16, 20.67], [9.23, 3.09, 20.64], [7.95, 5.56, 20.82], [6.76, 7.88, 20.67], [-2.85, 10.26, 20.67], [1.11, 3.15, 20.68], [-0.32, 5.43, 20.66], [-1.41, 7.91, 20.64], [-0.14, 10.37, 20.66], [3.84, 3.27, 20.67], [2.39, 5.57, 20.67], [1.18, 7.92, 20.71], [2.51, 10.25, 20.71], [6.53, 3.37, 20.66], [5.17, 5.69, 20.64], [3.86, 7.93, 20.71], [8.74, 2.16, 11.78], [6.66, 4.4, 11.81], [5.9, 1.41, 11.75], [4.59, 6.53, 11.7], [3.71, 3.67, 11.62], [2.99, 0.67, 11.86], [2.55, 8.67, 11.76], [1.6, 5.76, 11.88], [0.74, 2.87, 11.82], [5.45, 9.43, 11.72], [-0.38, 7.92, 11.91], [-1.31, 5.08, 11.92], [-3.32, 7.28, 11.9], [-0.91, 3.35, 12.79], [7.89, 5.58, 12.79], [7.09, 2.69, 12.71], [5.83, 7.74, 12.79], [4.97, 4.83, 12.73], [4.23, 1.94, 12.6], [3.77, 9.9, 12.76], [2.89, 6.98, 12.76], [2.03, 4.04, 12.71], [1.26, 1.16, 12.76], [0.89, 9.16, 12.76], [-0.03, 6.23, 12.83], [-2.04, 8.43, 12.81], [8.34, 3.86, 14.12], [6.25, 6.03, 14.1], [5.42, 3.13, 14.04], [4.18, 8.2, 14.07], [3.35, 5.31, 14.06], [2.5, 2.42, 14.05], [7.53, 0.95, 14.07], [1.26, 7.48, 14.12], [0.4, 4.58, 14.12], [-0.44, 1.69, 14.08], [-0.83, 9.66, 14.1], [-1.69, 6.76, 14.16], [-3.78, 8.93, 14.1], [-1.27, 5.08, 15.34], [-3.37, 7.26, 15.33], [6.68, 4.34, 15.3], [5.4, 9.44, 15.29], [4.61, 6.54, 15.29], [3.77, 3.62, 15.22], [8.74, 2.15, 15.3], [2.53, 8.68, 15.29], [1.72, 5.8, 15.29], [0.8, 2.9, 15.26], [5.85, 1.42, 15.26], [-0.39, 7.95, 15.33], [-2.51, 10.15, 15.26], [7.93, 5.55, 16.53], [5.83, 7.73, 16.5], [5.02, 4.82, 16.46], [3.75, 9.9, 16.51], [2.93, 7.0, 16.5], [2.1, 4.1, 16.44], [7.11, 2.63, 16.48], [0.84, 9.17, 16.5], [0.01, 6.29, 16.5], [-0.84, 3.38, 16.48], [4.18, 1.92, 16.43], [-2.1, 8.45, 16.48], [1.24, 1.21, 16.45], [-4.26, 8.4, 1.11], [-0.23, 1.31, 1.11], [-1.6, 3.64, 1.15], [-2.89, 6.06, 1.15], [-1.56, 8.42, 1.12], [2.5, 1.34, 1.1], [1.11, 3.66, 1.11], [-0.19, 6.02, 1.12], [1.13, 8.41, 1.14], [5.19, 1.37, 1.11], [3.83, 3.71, 1.12], [2.49, 6.03, 1.14], [3.87, 8.4, 1.14], [7.9, 1.32, 1.11], [6.53, 3.72, 1.15], [5.22, 6.08, 1.11], [-2.93, 7.62, 3.34], [1.14, 0.56, 3.33], [-0.23, 2.9, 3.34], [-1.58, 5.26, 3.36], [-0.21, 7.62, 3.35], [3.85, 0.56, 3.34], [2.49, 2.91, 3.34], [1.14, 5.26, 3.34], [2.5, 7.62, 3.33], [6.57, 0.55, 3.32], [5.22, 2.91, 3.36], [3.87, 5.27, 3.34], [5.23, 7.62, 3.33], [9.29, 0.55, 3.33], [7.93, 2.9, 3.34], [6.58, 5.26, 3.34], [-1.57, 6.83, 5.56], [-2.94, 9.19, 5.56], [1.15, 2.13, 5.56], [-0.2, 4.47, 5.56], [1.15, 6.84, 5.56], [-0.23, 9.19, 5.56], [3.86, 2.13, 5.55], [2.51, 4.48, 5.56], [3.87, 6.83, 5.57], [2.5, 9.19, 5.57], [6.56, 2.12, 5.56], [5.22, 4.48, 5.57], [6.58, 6.83, 5.57], [5.22, 9.19, 5.56], [9.29, 2.12, 5.56], [7.94, 4.47, 5.57], [-0.2, 6.07, 7.78], [-1.61, 8.41, 7.77], [2.46, 1.36, 7.8], [1.18, 3.73, 7.78], [2.55, 6.08, 7.79], [1.13, 8.43, 7.78], [5.18, 1.36, 7.79], [3.9, 3.7, 7.8], [5.24, 6.0, 7.8], [3.87, 8.43, 7.77], [7.92, 1.32, 7.79], [6.59, 3.64, 7.79], [-2.92, 6.01, 7.78], [-4.32, 8.4, 7.78], [-0.25, 1.35, 7.78], [-1.56, 3.68, 7.78], [1.23, 5.39, 9.95], [-0.26, 7.7, 9.94], [3.66, 0.55, 9.96], [2.64, 3.0, 9.94], [2.51, 7.8, 9.94], [6.43, 0.68, 9.94], [6.65, 5.1, 9.93], [-4.5, 9.92, 9.96], [8.13, 2.75, 9.95], [-1.51, 5.23, 9.94], [-2.98, 7.55, 9.94], [-0.06, 2.96, 9.95], [5.23, 7.51, 9.95], [3.95, 5.29, 10.05]], "top_of_the_easiest_route_A": [[-1.74, 6.81, 17.89], [-3.87, 8.96, 17.81], [6.26, 5.95, 17.87], [-0.41, 1.74, 17.83], [4.16, 8.18, 17.8], [3.39, 5.27, 17.8], [8.43, 3.88, 17.87], [7.55, 0.94, 17.8], [1.25, 7.51, 17.8], [0.48, 4.67, 17.81], [5.47, 3.04, 17.79], [-0.9, 9.64, 17.83], [2.5, 2.42, 17.76], [-3.46, 7.29, 18.78], [5.38, 9.48, 18.75], [4.62, 6.47, 18.8], [8.8, 2.2, 18.81], [2.51, 8.69, 18.97], [1.76, 5.81, 18.75], [6.7, 4.22, 18.77], [5.82, 1.37, 18.75], [-0.46, 7.97, 18.8], [-1.16, 5.14, 18.77], [3.79, 3.55, 18.68], [-2.59, 10.16, 18.69], [0.88, 2.96, 18.69], [5.29, 10.16, 20.67], [9.23, 3.09, 20.64], [7.95, 5.56, 20.82], [6.76, 7.88, 20.67], [-2.85, 10.26, 20.67], [1.11, 3.15, 20.68], [-0.32, 5.43, 20.66], [-1.41, 7.91, 20.64], [-0.14, 10.37, 20.66], [3.84, 3.27, 20.67], [2.39, 5.57, 20.67], [1.18, 7.92, 20.71], [2.51, 10.25, 20.71], [6.53, 3.37, 20.66], [5.17, 5.69, 20.64], [3.86, 7.93, 20.71], [8.66, 2.14, 11.71], [6.63, 4.47, 11.87], [5.86, 1.48, 11.8], [4.59, 6.59, 11.78], [3.67, 3.71, 11.74], [2.94, 0.7, 11.86], [2.5, 8.62, 11.75], [1.63, 5.79, 11.84], [0.73, 2.87, 11.83], [5.41, 9.44, 11.83], [-0.37, 7.97, 11.87], [-1.31, 5.09, 11.92], [-3.33, 7.29, 11.9], [-0.94, 3.34, 12.76], [7.9, 5.61, 12.82], [7.04, 2.78, 12.78], [5.85, 7.76, 12.79], [4.91, 4.92, 12.71], [4.16, 2.0, 12.64], [3.77, 9.88, 12.86], [2.89, 7.02, 12.81], [2.0, 4.09, 12.7], [1.25, 1.18, 12.75], [0.84, 9.24, 12.77], [-0.02, 6.26, 12.79], [-2.03, 8.46, 12.79], [8.34, 3.86, 14.1], [6.26, 6.06, 14.13], [5.4, 3.15, 14.07], [4.17, 8.23, 14.1], [3.34, 5.33, 14.08], [2.49, 2.43, 14.07], [7.51, 0.97, 14.08], [1.25, 7.5, 14.12], [0.39, 4.6, 14.11], [-0.45, 1.7, 14.09], [-0.84, 9.67, 14.09], [-1.68, 6.78, 14.15], [-3.78, 8.95, 14.13], [-1.27, 5.08, 15.33], [-3.37, 7.27, 15.33], [6.67, 4.35, 15.31], [5.39, 9.45, 15.3], [4.6, 6.56, 15.31], [3.77, 3.63, 15.23], [8.72, 2.16, 15.3], [2.5, 8.69, 15.31], [1.7, 5.8, 15.3], [0.79, 2.91, 15.26], [5.85, 1.41, 15.27], [-0.39, 7.95, 15.33], [-2.51, 10.15, 15.26], [7.93, 5.56, 16.53], [5.83, 7.74, 16.5], [5.01, 4.83, 16.47], [3.75, 9.91, 16.51], [2.92, 7.01, 16.51], [2.09, 4.11, 16.44], [7.1, 2.65, 16.49], [0.83, 9.18, 16.51], [0.0, 6.29, 16.5], [-0.85, 3.39, 16.48], [4.17, 1.93, 16.44], [-2.1, 8.46, 16.49], [1.24, 1.22, 16.45], [-4.25, 8.39, 1.11], [-0.22, 1.3, 1.11], [-1.59, 3.64, 1.14], [-2.88, 6.06, 1.14], [-1.55, 8.41, 1.11], [2.5, 1.33, 1.1], [1.12, 3.65, 1.11], [-0.19, 6.02, 1.11], [1.14, 8.4, 1.13], [5.2, 1.36, 1.11], [3.84, 3.7, 1.11], [2.5, 6.02, 1.13], [3.87, 8.39, 1.13], [7.9, 1.31, 1.11], [6.54, 3.71, 1.15], [5.23, 6.07, 1.1], [-2.93, 7.6, 3.35], [1.14, 0.54, 3.32], [-0.22, 2.89, 3.33], [-1.57, 5.25, 3.35], [-0.21, 7.6, 3.33], [3.85, 0.54, 3.34], [2.5, 2.88, 3.34], [1.16, 5.25, 3.33], [2.51, 7.6, 3.32], [6.58, 0.53, 3.32], [5.22, 2.89, 3.33], [3.88, 5.26, 3.33], [5.23, 7.6, 3.31], [9.3, 0.54, 3.32], [7.93, 2.89, 3.33], [6.6, 5.25, 3.33], [-1.57, 6.82, 5.55], [-2.95, 9.17, 5.56], [1.15, 2.1, 5.56], [-0.18, 4.47, 5.53], [1.16, 6.82, 5.55], [-0.21, 9.15, 5.56], [3.87, 2.09, 5.56], [2.54, 4.46, 5.53], [3.88, 6.81, 5.56], [2.51, 9.18, 5.56], [6.58, 2.09, 5.55], [5.25, 4.45, 5.54], [6.59, 6.8, 5.54], [5.21, 9.16, 5.55], [9.31, 2.1, 5.54], [7.96, 4.45, 5.56], [-0.19, 6.07, 7.76], [-1.62, 8.4, 7.79], [2.48, 1.35, 7.78], [1.23, 3.72, 7.77], [2.55, 6.04, 7.77], [1.15, 8.41, 7.78], [5.21, 1.28, 7.75], [3.92, 3.69, 7.71], [5.24, 5.95, 7.76], [3.87, 8.38, 7.77], [7.97, 1.3, 7.78], [6.6, 3.61, 7.77], [-2.93, 6.01, 7.77], [-4.34, 8.37, 7.77], [-0.21, 1.33, 7.76], [-1.49, 3.69, 7.72], [1.21, 5.34, 9.92], [-0.29, 7.7, 9.91], [3.52, 0.54, 9.96], [2.88, 3.17, 9.95], [2.55, 7.56, 9.89], [5.56, 2.35, 10.03], [6.62, 5.02, 9.94], [5.11, 7.26, 9.96], [-4.79, 9.72, 9.99], [8.19, 2.93, 9.84], [-1.48, 5.24, 9.94], [-3.06, 7.51, 9.94], [0.08, 2.89, 9.94], [2.71, 9.98, 10.31]]}, "notes_on_the_results": {"doubts": ["For Ru in place of Ir, with one Ir vacancy, in the perfect crystal: the final single point at its highest point in any direction is magnetic, which lowers it by 0.11 eV in r²SCAN, and it wasn't relaxed in that state."]}, "run_times": ["search for forms and paths on the learned potential PET-MAD, 38 runs (107 to 185 atoms): 2 to 4,686 s each on 8 vCPUs (AMD EPYC, AMD EPYC 9755, Intel Xeon).", "search for forms and paths on the learned potential PET-MAD, 3 runs (183 to 185 atoms): 102 to 13,704 s each on 16 vCPUs (AMD EPYC, AMD EPYC 9755, Intel Xeon).", "force constants on the learned potential PET-MAD, from which DFT's optimiser starts, 41 runs (183 to 185 atoms): 63 to 577 s each on 8 vCPUs (AMD EPYC, AMD EPYC 9755, Intel Xeon).", "r²SCAN relaxations of forms, paths and saddles in the DFT code, 46 runs (183 to 185 atoms): 1 to 408 s each on one H100.", "r²SCAN single point, with a search for lower electronic states, in the DFT code, 31 runs (107 to 185 atoms): 45 to 96 s each on one H100.", "PBEsol stresses of the perfect crystal, for its lattice, in the DFT code (1 atoms): 5 s on 16 vCPUs (AMD EPYC).", "PBEsol single point, with a search for lower electronic states, in the DFT code, 15 runs (107 to 185 atoms): 22 to 38 s each on one H100.", "RPBE stresses of the perfect crystal, for its lattice, in the DFT code (1 atoms): 5 s on 16 vCPUs (AMD EPYC).", "RPBE single point, with a search for lower electronic states, in the DFT code, 15 runs (107 to 185 atoms): 25 to 53 s each on one H100.", "r²SCAN single point, with a search for lower electronic states, in the DFT code, 2 runs (108 to 184 atoms): 49 to 69 s each on one H200.", "PBEsol single point, with a search for lower electronic states, in the DFT code, 2 runs (108 to 184 atoms): 20 to 37 s each on one H200.", "RPBE single point, with a search for lower electronic states, in the DFT code, 2 runs (108 to 184 atoms): 27 to 37 s each on one H200.", "r²SCAN relaxations of forms, paths and saddles in the DFT code, 7 runs (107 to 108 atoms): 342 to 1,075 s each on 8 vCPUs (AMD EPYC 9755, Intel Xeon).", "r²SCAN single point, with a search for lower electronic states, in the DFT code (108 atoms): 365 s on 16 vCPUs (AMD EPYC)."]}